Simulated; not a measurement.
{"formula": "Tl2BaRuF8", "space_group": "P2/m", "property": "Bader charges", "method": {"name": "r²SCAN, with Bader's analysis of the density", "program": "our DFT code", "known_error": "In our tests on over 100 crystals, our DFT code's and VASP's mean charges of an element differed by 0.01 e in the median, and by about 0.3 e at most, in perchlorates, where our DFT code's match a calculation with all the electrons."}, "notes": ["Sites are numbered by element in the order of the structure's list, and are given only where an element's atoms differ by 0.05 e or more.", "A Bader charge is not an oxidation state: in a salt it's usually smaller, and in an alloy it also counts how the atoms share the space.", "Our own script averages the atoms' charges, and gives any maximum of the density on a bond between two like atoms of a non-metal or metalloid to those atoms.", "The values leave out spin–orbit coupling.", "The remaining notes are on the crystal's structure and ground state.", "The magnetic orders were compared without spin–orbit coupling, which is strong on Ru, and can change which is lowest.", "r²SCAN can choose the wrong magnetic order, or give one to a crystal that really has none."], "caution": "The crystal's structure or ground state is in some doubt; see the notes after the results.", "values": {"mean_charges_e": {"Tl": 0.89, "Ba": 1.74, "Ru": 2.19, "F": -0.71}, "charges_of_unlike_sites_e": {"F1": -0.84, "F2": -0.62, "F3": -0.7}, "mean_basin_volumes_Å3": {"Tl": 30.1, "Ba": 25.5, "Ru": 10.7, "F": 15.2}}, "structure": {"cell": {"a": 4.514, "b": 7.799, "c": 6.36, "beta": 95.07}, "sites": [["Tl", "2i", 0, 0.2608, 0], ["Ba", "1g", 0.5, 0, 0.5], ["Ru", "1h", 0.5, 0.5, 0.5], ["F", "2m", -0.0066, 0, 0.2602], ["F", "2n", 0.1365, 0.5, 0.3339], ["F", "4o", 0.3997, 0.3107, 0.6857]], "relaxed_in": "r²SCAN", "starting_structure": "a calculated one from the Alexandria database"}, "ground_state": {"method": "r²SCAN", "program": "our DFT code", "energy_above_hull_meV_per_atom": 68, "magnetic_order": "antiferromagnetic"}, "notes_on_the_results": {"notes": ["The basins leave out 2% of the cell, where the density is under 0.001 electrons per bohr³.", "The remaining notes are on the crystal's structure and ground state.", "Without a U, the gap in r²SCAN of a compound with moments on an open d shell can be several times too narrow."]}, "run_times": {"this_property": ["Our DFT code, r²SCAN single point with Bader charges (24 atoms, 96 k-points, spin-polarised): 78 s on 16 vCPUs (Intel Xeon)."]}}